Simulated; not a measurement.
{"formula": "Sc4HfZr3", "space_group": "C2/m", "property": "plasma frequency and Fermi velocity", "method": {"name": "r²SCAN", "program": "The DFT code and BoltzTraP2 26.3.1", "known_error": "In our tests on 28 metals, its plasma frequencies missed the measured ones by 13% in the median and were mostly too high, most of all in the magnets Fe and FeSn, at 1.7 and 2.6 times the measured."}, "notes": ["BoltzTraP2 interpolated the bands from 2436 irreducible k-points. The sums over the Fermi surface are at 300 K, without spin–orbit coupling. The plasma frequency is Drude's, unscreened. All electrons are taken to have one mean free path λ, which isn't calculated. Correlations that make electrons heavier are left out.", "These are the figures of the magnetic order that is given, and can change much with that order."], "caution": "The crystal's structure or ground state is in some doubt; see the notes after the results.", "values": {"plasma_frequency_eV": 3.31, "rms_fermi_velocity_1e5_m_per_s": 2.52, "resistivity_times_mean_free_path_1e-16_ohm_m2": 12.1, "lowest_plasma_frequency_eV": 2.99, "highest_plasma_frequency_eV": 3.55, "resistivity_times_mean_free_path_along_best_axis_1e-16_ohm_m2": 10.9, "resistivity_times_mean_free_path_along_worst_axis_1e-16_ohm_m2": 14.2, "spin_polarisation_of_current_percent": -6}, "structure": {"cell": {"a": 21.594, "b": 3.236, "c": 5.611, "beta": 105.07}, "sites": [["Sc", "4i", 0.1251, 0, 0.4579], ["Sc", "4i", 0.376, 0, 0.0426], ["Hf", "2a", 0, 0, 0], ["Zr", "2d", 0, 0.5, 0.5], ["Zr", "4i", 0.2493, 0, 0.249]], "relaxed_in": "r²SCAN", "starting_structure": "a calculated one from the Alexandria database"}, "ground_state": {"method": "r²SCAN", "program": "dft", "energy_above_hull_meV_per_atom": 69, "magnetic_order": "ferromagnetic", "kind_of_order_is_decided_in_this_method": false}, "notes_on_the_results": {"notes": ["The plasma frequency is 3.55 eV along b, 3.37 along c and 2.99 normal to the bc plane, with a root mean square of 3.31.", "The resistivity times λ is 10.9 × 10⁻¹⁶ Ω m² along b, 11.8 at 2° from c and 14.2 at 2° from the normal to the bc plane, with a harmonic mean of 12.1.", "The mean plasma frequency is 2.27 eV for the majority spin and 2.41 eV for the minority spin, which add in squares. In these sums the two spins have 0.83 and 0.74 states per eV and atom, with root-mean-square velocities of 2.37 and 2.67 × 10⁵ m/s. With one relaxation time, the current's spin polarisation is 6%, in favour of the minority spin.", "The remaining notes are on the crystal's structure and ground state.", "Another structure of this formula, one from Alexandria in space group Pmn2_1, lies 47 meV per atom below the crystal.", "The magnetic order is undecided, since the lowest states are too close to rank with confidence. DFT often gives a metal weak moments that the real one lacks, so this one's may not be real."]}, "run_times": {"this_property": ["r²SCAN single point with band energies, 9 runs (8 atoms, 512 k-points, spin-polarised): from 47 s (bands at 321 k-points) to 2.2 min (bands at 320 k-points) on 16 vCPUs, summing to 10 min.", "BoltzTraP2, band interpolation and Boltzmann transport, 4 runs (8 atoms): from 6 s (22 bands, 112 irreducible k-points) to 34 s (23 bands, 2,436 irreducible k-points) on 4 vCPUs (AMD EPYC), summing to 56 s.", "Together these used 2.8 vCPU-hours."]}}